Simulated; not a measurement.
{"material": "amorphous Hf₀.₉Si₀.₁O₁.₄₅N₀.₃₆ on SiGe", "family": "amorphous insulators on silicon, germanium and other cubic channels", "design": {"channel": "SiGe", "host": "Hf", "guest": "Si", "share": 0.1, "nitrogen": 0.2}, "what": "one periodic stack of amorphous Hf₀.₉Si₀.₁O₁.₄₅N₀.₃₆ and SiGe(001), with two interfaces", "formula": "Hf38Ge44N18O73Si48", "method": "A stack is periodic, with two abrupt interfaces on SiGe(001), and has no native oxide, interlayer, hydrogen or fixed charge. The insulator has just enough extra anions to take the electrons of the faces' cut bonds. The channel is an unstrained, ordered cell of eight atoms, and not a random alloy. The insulator was melted and quenched between the faces by the learned potential PET-MAD, with every mass set to 25 u, under restraints that keep the channel whole, its back bonds free of anions, the anions apart and the film unpolarised. Then r²SCAN relaxed it for up to about eight steps at one k-point, with the channel's inner planes held, and lined up the two sides by the potentials at their atoms. The insulator's edges are medians over 6 cells of the glass alone, which PET-MAD quenched and r²SCAN relaxed. They are from PBE0 with 1/ε∞ of exact exchange, in one snapshot of PET-MAD's zero-point and 300 K vibrations. The channel's edges are HSE06's at r²SCAN's lattice, with the valence edge raised as spin–orbit coupling raises r²SCAN's. The code is our DFT code, but for the channel's lattice and spin–orbit shift and the glass's ε∞, which are VASP's.", "check_against_measurements": {"summary": "This method failed its check, against internal photoemission from one group on 12 channels and photoemission from seven groups on silicon. Between channels, a change in the insulator's conduction edge over the channel's valence edge was 0.68 eV off (root mean square), where 0.5 was allowed and predicting no change gives 0.70. A change of insulator was 0.69 eV off for electrons, against 0.64, and 0.87 for holes, against 0.92. Without silica, both were about twice as far off as predicting no change. Against internal photoemission, the conduction edges of insulators other than silica lay 0.5 eV too low on silicon, on average, and 0.5 eV too high on germanium. Barriers for holes were 0.7 eV too high on average, and Al₂O₃'s and HfO₂'s on silicon 0.9 to 2.3 eV too high. Nine of the alloy channels weren't compared, SiGe among them. The channel's gap, which the barrier for electrons subtracts, is unchecked, as are the density, the permittivity and the bonds.", "properties": {}}, "caveats": ["The potential feels no long-range field, and it sets where the ions near the interface end up, and so the interface's dipole. Melting eight pairs again in r²SCAN moved their mean barriers by up to 0.7 eV, and the standard errors leave that out.", "A stack has a gap if r²SCAN gives it over 0.3 eV at its one k-point. The others are averaged in, and the mean is unsound if they are the majority.", "By our own rule, a cell is partly crystallised if its cations' strongest Bragg peak is over half a perfect crystal's. Glassy ones have 0.15 to 0.4 of it, and some lie between.", "The hybrid's gaps of these glasses can miss those of real films by about 2 eV either way. Silica's is 9.9 eV against a measured 8.9 (Afanas'ev and Stesmans, 2000)."], "this_stack": {"electron_barrier_ev": 1.734, "hole_barrier_ev": 2.326, "r2scan_gap_at_one_k_point_ev": 0.066}, "mean_of_all_stacks": {"electron_barrier_ev": 1.6, "hole_barrier_ev": 2.46, "percent_with_a_gap": 90.0}, "partly_crystallised": false, "strongest_bragg_peak_of_the_cations": 0.465, "mean_atom_of_the_channel_faces": {"bonds_to_insulator_anions": 1.938, "bonds_to_insulator_cations": 0.062, "bonds_along_the_face": 0.0, "share_with_under_four_bonds": 0.062}, "largest_force_left_ev_angstrom": 0.19, "quench_ps": 14.4, "structure_from_learned_potential": {"lattice_angstrom": [[11.106, 0.0, 0.0], [0.0, 11.106, 0.0], [0.0, 0.0, 30.371]], "sites_fractional": [["Si", 0.0127, 0.0042, 0.4623], ["Ge", 0.2168, 0.21, 0.4534], ["Si", 0.9953, 0.4568, 0.4573], ["Ge", 0.2664, 0.7731, 0.4536], ["Si", 0.4821, 0.9654, 0.4567], ["Ge", 0.7639, 0.2806, 0.4575], ["Si", 0.5138, 0.5292, 0.4657], ["Ge", 0.7199, 0.7237, 0.4657], ["Si", 0.1201, 0.3606, 0.4071], ["Ge", 0.3853, 0.1189, 0.4134], ["Si", 0.1162, 0.879, 0.4111], ["Ge", 0.3856, 0.6264, 0.4121], ["Si", 0.6162, 0.3888, 0.4148], ["Ge", 0.8738, 0.1204, 0.4162], ["Si", 0.6196, 0.8619, 0.4119], ["Ge", 0.8862, 0.6221, 0.42], ["Si", 0.9941, 0.2399, 0.3649], ["Ge", 0.2481, 0.0015, 0.3662], ["Si", 0.9999, 0.747, 0.3679], ["Ge", 0.2489, 0.4999, 0.3674], ["Si", 0.5045, 0.2534, 0.3682], ["Ge", 0.7454, 0.9975, 0.3686], ["Si", 0.5019, 0.7466, 0.364], ["Ge", 0.7492, 0.5066, 0.3688], ["Si", 0.1223, 0.125, 0.32], ["Ge", 0.3778, 0.375, 0.32], ["Si", 0.1223, 0.625, 0.32], ["Ge", 0.3778, 0.875, 0.32], ["Si", 0.6223, 0.125, 0.32], ["Ge", 0.8778, 0.375, 0.32], ["Si", 0.6223, 0.625, 0.32], ["Ge", 0.8778, 0.875, 0.32], ["Si", 0.0027, 0.0, 0.2743], ["Ge", 0.2472, 0.25, 0.2743], ["Si", 0.0027, 0.5, 0.2743], ["Ge", 0.2472, 0.75, 0.2743], ["Si", 0.5027, 0.0, 0.2743], ["Ge", 0.7472, 0.25, 0.2743], ["Si", 0.5027, 0.5, 0.2743], ["Ge", 0.7472, 0.75, 0.2743], ["Si", 0.1223, 0.375, 0.2286], ["Ge", 0.3778, 0.125, 0.2286], ["Si", 0.1223, 0.875, 0.2286], ["Ge", 0.3778, 0.625, 0.2286], ["Si", 0.6223, 0.375, 0.2286], ["Ge", 0.8778, 0.125, 0.2286], ["Si", 0.6223, 0.875, 0.2286], ["Ge", 0.8778, 0.625, 0.2286], ["Si", 0.0027, 0.25, 0.1828], ["Ge", 0.2472, 0.0, 0.1828], ["Si", 0.0027, 0.75, 0.1828], ["Ge", 0.2472, 0.5, 0.1828], ["Si", 0.5027, 0.25, 0.1828], ["Ge", 0.7472, 0.0, 0.1828], ["Si", 0.5027, 0.75, 0.1828], ["Ge", 0.7472, 0.5, 0.1828], ["Si", 0.1223, 0.125, 0.1371], ["Ge", 0.3778, 0.375, 0.1371], ["Si", 0.1223, 0.625, 0.1371], ["Ge", 0.3778, 0.875, 0.1371], ["Si", 0.6223, 0.125, 0.1371], ["Ge", 0.8778, 0.375, 0.1371], ["Si", 0.6223, 0.625, 0.1371], ["Ge", 0.8778, 0.875, 0.1371], ["Si", 0.0047, 0.9984, 0.0902], ["Ge", 0.2458, 0.2482, 0.091], ["Si", 0.0013, 0.4992, 0.0923], ["Ge", 0.2494, 0.7526, 0.0897], ["Si", 0.5018, 0.9991, 0.0909], ["Ge", 0.7482, 0.2506, 0.0903], ["Si", 0.499, 0.5052, 0.0914], ["Ge", 0.748, 0.7528, 0.0922], ["Si", 0.1137, 0.3693, 0.0463], ["Ge", 0.3674, 0.1142, 0.0462], ["Si", 0.1288, 0.8797, 0.0429], ["Ge", 0.3904, 0.639, 0.0427], ["Si", 0.6113, 0.3738, 0.0475], ["Ge", 0.8861, 0.1281, 0.0447], ["Si", 0.625, 0.8745, 0.0454], ["Ge", 0.8864, 0.6351, 0.049], ["Si", 0.0283, 0.2215, 0.9953], ["Ge", 0.2473, 0.0039, 0.9888], ["Si", 0.0309, 0.7275, 1.0], ["Ge", 0.236, 0.5139, 0.0086], ["Si", 0.5067, 0.2266, 0.0035], ["Ge", 0.7358, 0.0219, 0.0014], ["Si", 0.5401, 0.7416, 0.9923], ["Ge", 0.7347, 0.5211, 0.0113], ["Hf", 0.3045, 0.9512, 0.8753], ["O", 0.3405, 0.9544, 0.7445], ["O", 0.9752, 0.2511, 0.9466], ["N", 0.7515, 0.0159, 0.9417], ["Hf", 0.6844, 0.6403, 0.5616], ["Hf", 0.7735, 0.4611, 0.9043], ["Hf", 0.7878, 0.8743, 0.7405], ["O", 0.3877, 0.2735, 0.6559], ["O", 0.2512, 0.2643, 0.8823], ["Hf", 0.1673, 0.1381, 0.5483], ["N", 0.3775, 0.5836, 0.6619], ["N", 0.7717, 0.2176, 0.6412], ["N", 0.78, 0.0194, 0.5804], ["O", 0.5234, 0.589, 0.5908], ["O", 0.0876, 0.2875, 0.5739], ["O", 0.0798, 0.4746, 0.5032], ["O", 0.1945, 0.7825, 0.6682], ["Hf", 0.7894, 0.7219, 0.8507], ["Hf", 0.9365, 0.9112, 0.5684], ["Hf", 0.2826, 0.2562, 0.8076], ["N", 0.6647, 0.0999, 0.8611], ["O", 0.2798, 0.0659, 0.822], ["O", 0.4055, 0.9119, 0.6444], ["O", 0.7419, 0.7945, 0.5235], ["O", 0.8983, 0.4686, 0.796], ["O", 0.852, 0.0033, 0.7797], ["O", 0.0689, 0.5347, 0.7398], ["O", 0.9797, 0.7634, 0.9526], ["O", 0.196, 0.576, 0.5721], ["Hf", 0.6062, 0.9545, 0.9067], ["O", 0.6444, 0.8222, 0.8652], ["O", 0.6082, 0.2122, 0.7599], ["O", 0.4781, 0.6208, 0.8193], ["O", 0.8337, 0.2293, 0.7915], ["O", 0.105, 0.4534, 0.879], ["O", 0.1011, 0.8098, 0.5744], ["O", 0.2787, 0.4517, 0.8168], ["O", 0.9515, 0.9313, 0.5029], ["O", 0.4093, 0.824, 0.8533], ["O", 0.3721, 0.8815, 0.4745], ["Hf", 0.4537, 0.4423, 0.6238], ["O", 0.4485, 0.0525, 0.9007], ["N", 0.5377, 0.0882, 0.6818], ["N", 0.8856, 0.3723, 0.4812], ["O", 0.6538, 0.5778, 0.7524], ["Hf", 0.4051, 0.0989, 0.6299], ["O", 0.9203, 0.831, 0.8649], ["O", 0.661, 0.5958, 0.8822], ["O", 0.2557, 0.2698, 0.5073], ["O", 0.4582, 0.2644, 0.8294], ["Hf", 0.8239, 0.578, 0.7468], ["O", 0.6306, 0.6257, 0.9855], ["O", 0.139, 0.131, 0.9895], ["O", 0.8357, 0.7158, 0.6998], ["Hf", 0.0924, 0.4765, 0.8073], ["O", 0.1104, 0.0311, 0.7643], ["N", 0.0903, 0.2826, 0.8098], ["N", 0.9724, 0.1109, 0.8661], ["O", 0.3455, 0.3684, 0.5805], ["Hf", 0.3002, 0.6881, 0.8168], ["O", 0.8392, 0.4389, 0.7038], ["O", 0.6012, 0.8015, 0.5939], ["O", 0.4055, 0.4839, 0.4978], ["N", 0.5146, 0.8042, 0.9424], ["Hf", 0.2124, 0.6199, 0.6939], ["Hf", 0.2862, 0.4482, 0.8954], ["Hf", 0.9537, 0.1996, 0.616], ["Hf", 0.2622, 0.4425, 0.532], ["O", 0.5633, 0.9999, 0.4989], ["O", 0.2778, 0.4491, 0.9585], ["O", 0.6213, 0.3689, 0.5932], ["Hf", 0.4951, 0.5751, 0.719], ["O", 0.1234, 0.6473, 0.8312], ["N", 0.2378, 0.0761, 0.6589], ["Hf", 0.4906, 0.2697, 0.7175], ["Si", 0.8721, 0.6782, 0.6477], ["O", 0.0013, 0.6093, 0.656], ["N", 0.3162, 0.2312, 0.7425], ["O", 0.2165, 0.7109, 0.5044], ["O", 0.1746, 0.8537, 0.8981], ["O", 0.8931, 0.6018, 0.8825], ["O", 0.4582, 0.2576, 0.9551], ["N", 0.5702, 0.4237, 0.6804], ["Hf", 0.689, 0.2171, 0.5657], ["Hf", 0.5181, 0.4438, 0.8184], ["O", 0.3017, 0.0434, 0.5744], ["O", 0.691, 0.404, 0.8257], ["Hf", 0.6394, 0.9347, 0.5522], ["Hf", 0.7317, 0.4033, 0.6483], ["Hf", 0.5185, 0.2353, 0.8935], ["O", 0.2228, 0.8527, 0.8079], ["O", 0.8273, 0.7292, 0.7863], ["Hf", 0.2082, 0.9181, 0.6235], ["O", 0.4716, 0.4256, 0.8849], ["N", 0.8803, 0.3379, 0.8711], ["Hf", 0.2203, 0.2383, 0.6865], ["O", 0.832, 0.5476, 0.5504], ["O", 0.5633, 0.087, 0.5892], ["Si", 0.236, 0.9755, 0.7798], ["O", 0.8634, 0.2512, 0.5585], ["O", 0.6158, 0.131, 0.0018], ["N", 0.0473, 0.042, 0.5933], ["N", 0.6266, 0.9353, 0.7594], ["Hf", 0.9887, 0.1225, 0.8013], ["O", 0.6727, 0.2329, 0.5028], ["O", 0.8024, 0.9622, 0.6848], ["O", 0.5279, 0.7543, 0.6927], ["Hf", 0.0423, 0.7332, 0.8911], ["Hf", 0.944, 0.4119, 0.5467], ["Hf", 0.6988, 0.057, 0.647], ["O", 0.4599, 0.4265, 0.7565], ["Hf", 0.5039, 0.6907, 0.8868], ["Hf", 0.4898, 0.9284, 0.7133], ["O", 0.3264, 0.6267, 0.8844], ["Hf", 0.452, 0.7351, 0.6279], ["O", 0.8157, 0.4682, 0.9655], ["O", 0.3173, 0.7783, 0.5843], ["O", 0.1895, 0.4317, 0.6758], ["Hf", 0.8103, 0.1562, 0.8992], ["Si", 0.828, 0.3542, 0.8197], ["N", 0.1189, 0.0991, 0.4833], ["O", 0.1309, 0.6248, 0.9888], ["Hf", 0.6879, 0.0895, 0.7936], ["O", 0.3184, 0.645, 0.7481], ["O", 0.9231, 0.3985, 0.6198], ["O", 0.8759, 0.7844, 0.6122], ["O", 0.0331, 0.2475, 0.6757], ["Hf", 0.0107, 0.4344, 0.6777], ["O", 0.6807, 0.2957, 0.9151], ["N", 0.6156, 0.6154, 0.4943], ["Hf", 0.062, 0.2709, 0.8841], ["O", 0.7587, 0.59, 0.6316], ["Si", 0.2043, 0.7151, 0.5575]]}, "structure_after_r2scan": {"lattice_angstrom": [[11.106, 0.0, 0.0], [0.0, 11.106, 0.0], [0.0, 0.0, 30.371]], "sites_fractional": [["Si", 0.0147, 0.0081, 0.4599], ["Ge", 0.2183, 0.213, 0.4514], ["Si", 0.9931, 0.4603, 0.4537], ["Ge", 0.2613, 0.7767, 0.4529], ["Si", 0.4796, 0.9681, 0.4539], ["Ge", 0.7622, 0.2835, 0.4546], ["Si", 0.5064, 0.5306, 0.4652], ["Ge", 0.7125, 0.7244, 0.4627], ["Si", 0.1203, 0.3618, 0.4055], ["Ge", 0.3846, 0.1229, 0.4119], ["Si", 0.1151, 0.8803, 0.4095], ["Ge", 0.3797, 0.6282, 0.412], ["Si", 0.6124, 0.3901, 0.4142], ["Ge", 0.8721, 0.1222, 0.4155], ["Si", 0.6175, 0.8636, 0.41], ["Ge", 0.8839, 0.627, 0.4193], ["Si", 0.9934, 0.2397, 0.3643], ["Ge", 0.2487, 0.0018, 0.3655], ["Si", 0.9987, 0.7479, 0.3668], ["Ge", 0.249, 0.4996, 0.3663], ["Si", 0.5047, 0.2546, 0.367], ["Ge", 0.7458, 0.9973, 0.3675], ["Si", 0.4994, 0.746, 0.3636], ["Ge", 0.7482, 0.5068, 0.3686], ["Si", 0.1223, 0.125, 0.32], ["Ge", 0.3778, 0.375, 0.32], ["Si", 0.1223, 0.625, 0.32], ["Ge", 0.3778, 0.875, 0.32], ["Si", 0.6223, 0.125, 0.32], ["Ge", 0.8778, 0.375, 0.32], ["Si", 0.6223, 0.625, 0.32], ["Ge", 0.8778, 0.875, 0.32], ["Si", 0.0027, 0.0, 0.2743], ["Ge", 0.2472, 0.25, 0.2743], ["Si", 0.0027, 0.5, 0.2743], ["Ge", 0.2472, 0.75, 0.2743], ["Si", 0.5027, 0.0, 0.2743], ["Ge", 0.7472, 0.25, 0.2743], ["Si", 0.5027, 0.5, 0.2743], ["Ge", 0.7472, 0.75, 0.2743], ["Si", 0.1223, 0.375, 0.2286], ["Ge", 0.3778, 0.125, 0.2286], ["Si", 0.1223, 0.875, 0.2286], ["Ge", 0.3778, 0.625, 0.2286], ["Si", 0.6223, 0.375, 0.2286], ["Ge", 0.8778, 0.125, 0.2286], ["Si", 0.6223, 0.875, 0.2286], ["Ge", 0.8778, 0.625, 0.2286], ["Si", 0.0027, 0.25, 0.1828], ["Ge", 0.2472, 0.0, 0.1828], ["Si", 0.0027, 0.75, 0.1828], ["Ge", 0.2472, 0.5, 0.1828], ["Si", 0.5027, 0.25, 0.1828], ["Ge", 0.7472, 0.0, 0.1828], ["Si", 0.5027, 0.75, 0.1828], ["Ge", 0.7472, 0.5, 0.1828], ["Si", 0.1223, 0.125, 0.1371], ["Ge", 0.3778, 0.375, 0.1371], ["Si", 0.1223, 0.625, 0.1371], ["Ge", 0.3778, 0.875, 0.1371], ["Si", 0.6223, 0.125, 0.1371], ["Ge", 0.8778, 0.375, 0.1371], ["Si", 0.6223, 0.625, 0.1371], ["Ge", 0.8778, 0.875, 0.1371], ["Si", 0.0017, 0.9999, 0.0912], ["Ge", 0.2417, 0.2521, 0.0911], ["Si", 0.0013, 0.4979, 0.0917], ["Ge", 0.252, 0.7506, 0.0908], ["Si", 0.5035, 0.9982, 0.0905], ["Ge", 0.748, 0.2509, 0.0903], ["Si", 0.5004, 0.5048, 0.0905], ["Ge", 0.7496, 0.7519, 0.092], ["Si", 0.1136, 0.3707, 0.0436], ["Ge", 0.3817, 0.1318, 0.0468], ["Si", 0.119, 0.8701, 0.0459], ["Ge", 0.3923, 0.6414, 0.0421], ["Si", 0.6168, 0.3753, 0.0455], ["Ge", 0.8847, 0.1268, 0.0442], ["Si", 0.6275, 0.8728, 0.0442], ["Ge", 0.8863, 0.6326, 0.0476], ["Si", 0.0244, 0.2197, 0.995], ["Ge", 0.2361, 0.0155, 0.0062], ["Si", 0.0324, 0.7214, 0.999], ["Ge", 0.2407, 0.5159, 0.0092], ["Si", 0.5204, 0.2316, 0.9995], ["Ge", 0.7392, 0.0167, 0.0005], ["Si", 0.5455, 0.7392, 0.9913], ["Ge", 0.7391, 0.519, 0.0081], ["Hf", 0.3245, 0.9434, 0.8682], ["O", 0.3476, 0.953, 0.7419], ["O", 0.9673, 0.2399, 0.9456], ["N", 0.7604, 0.006, 0.9406], ["Hf", 0.6854, 0.6503, 0.5602], ["Hf", 0.7966, 0.4528, 0.9002], ["Hf", 0.7966, 0.8782, 0.736], ["O", 0.3942, 0.2792, 0.6551], ["O", 0.2742, 0.2535, 0.8838], ["Hf", 0.1712, 0.1419, 0.5462], ["N", 0.392, 0.5868, 0.6618], ["N", 0.7793, 0.2209, 0.6383], ["N", 0.7793, 0.0263, 0.576], ["O", 0.5227, 0.5957, 0.5876], ["O", 0.0958, 0.3002, 0.568], ["O", 0.0779, 0.4802, 0.499], ["O", 0.2094, 0.7856, 0.6675], ["Hf", 0.8111, 0.7187, 0.8457], ["Hf", 0.9359, 0.9194, 0.5647], ["Hf", 0.2902, 0.2676, 0.8065], ["N", 0.679, 0.0943, 0.8597], ["O", 0.2947, 0.0677, 0.8182], ["O", 0.4068, 0.9197, 0.6424], ["O", 0.7329, 0.8021, 0.5178], ["O", 0.9249, 0.4673, 0.7894], ["O", 0.8622, 0.0051, 0.776], ["O", 0.0515, 0.5816, 0.7207], ["O", 0.983, 0.7656, 0.952], ["O", 0.1922, 0.58, 0.5694], ["Hf", 0.6175, 0.9418, 0.9045], ["O", 0.6632, 0.8127, 0.8629], ["O", 0.6209, 0.2203, 0.7589], ["O", 0.4989, 0.6076, 0.8207], ["O", 0.8525, 0.2274, 0.7892], ["O", 0.1295, 0.4355, 0.8961], ["O", 0.0974, 0.8153, 0.5766], ["O", 0.274, 0.4577, 0.8237], ["O", 0.9523, 0.9338, 0.4999], ["O", 0.4274, 0.8062, 0.8536], ["O", 0.3697, 0.8843, 0.4713], ["Hf", 0.4614, 0.4474, 0.6219], ["O", 0.4618, 0.0438, 0.8963], ["N", 0.5431, 0.094, 0.6796], ["N", 0.8834, 0.3761, 0.4769], ["O", 0.6828, 0.5795, 0.7459], ["Hf", 0.4091, 0.1055, 0.6279], ["O", 0.9309, 0.8357, 0.8635], ["O", 0.6938, 0.5934, 0.8804], ["O", 0.2643, 0.27, 0.5045], ["O", 0.4726, 0.2636, 0.8281], ["Hf", 0.8634, 0.5874, 0.7396], ["O", 0.6291, 0.6188, 0.9828], ["O", 0.138, 0.1297, 0.9835], ["O", 0.8427, 0.7245, 0.6916], ["Hf", 0.0756, 0.4782, 0.8362], ["O", 0.1173, 0.018, 0.7651], ["N", 0.1049, 0.2737, 0.8162], ["N", 0.9855, 0.1001, 0.8671], ["O", 0.347, 0.3717, 0.5805], ["Hf", 0.3183, 0.6699, 0.819], ["O", 0.8557, 0.448, 0.6965], ["O", 0.5955, 0.8112, 0.5908], ["O", 0.397, 0.4874, 0.4971], ["N", 0.529, 0.8008, 0.9406], ["Hf", 0.2296, 0.6285, 0.6969], ["Hf", 0.3183, 0.4343, 0.9009], ["Hf", 0.9585, 0.2106, 0.6126], ["Hf", 0.2561, 0.4387, 0.5328], ["O", 0.557, 0.0067, 0.4963], ["O", 0.3097, 0.4473, 0.9638], ["O", 0.6268, 0.3735, 0.5909], ["Hf", 0.5206, 0.575, 0.7173], ["O", 0.1423, 0.6509, 0.8409], ["N", 0.2396, 0.088, 0.656], ["Hf", 0.499, 0.2725, 0.7159], ["Si", 0.8625, 0.6852, 0.6388], ["O", 0.9908, 0.6189, 0.6362], ["N", 0.3208, 0.2429, 0.7412], ["O", 0.2039, 0.7283, 0.5042], ["O", 0.1916, 0.8737, 0.9007], ["O", 0.9311, 0.5959, 0.8727], ["O", 0.4741, 0.2576, 0.9502], ["N", 0.5782, 0.4235, 0.679], ["Hf", 0.6922, 0.2214, 0.5622], ["Hf", 0.547, 0.4345, 0.8162], ["O", 0.3039, 0.0455, 0.5728], ["O", 0.7212, 0.4033, 0.8256], ["Hf", 0.6367, 0.9403, 0.5489], ["Hf", 0.7389, 0.405, 0.6457], ["Hf", 0.5393, 0.2234, 0.8894], ["O", 0.2464, 0.8497, 0.8095], ["O", 0.846, 0.735, 0.7816], ["Hf", 0.2125, 0.9241, 0.6227], ["O", 0.5017, 0.4214, 0.8833], ["N", 0.9228, 0.3519, 0.865], ["Hf", 0.2259, 0.2516, 0.684], ["O", 0.8284, 0.5545, 0.5447], ["O", 0.5648, 0.0951, 0.5867], ["Si", 0.248, 0.9714, 0.7789], ["O", 0.8665, 0.2551, 0.554], ["O", 0.6204, 0.1273, 0.9976], ["N", 0.0487, 0.0517, 0.5888], ["N", 0.6369, 0.9416, 0.7562], ["Hf", 0.0023, 0.1163, 0.802], ["O", 0.6709, 0.2355, 0.4997], ["O", 0.811, 0.9682, 0.6806], ["O", 0.5383, 0.7615, 0.6898], ["Hf", 0.0596, 0.7537, 0.8924], ["Hf", 0.9411, 0.4197, 0.5426], ["Hf", 0.7044, 0.0616, 0.6435], ["O", 0.474, 0.4313, 0.7566], ["Hf", 0.5271, 0.6754, 0.8871], ["Hf", 0.4976, 0.932, 0.7105], ["O", 0.3525, 0.6124, 0.8885], ["Hf", 0.452, 0.7391, 0.6263], ["O", 0.8239, 0.4713, 0.9622], ["O", 0.3153, 0.7816, 0.583], ["O", 0.1995, 0.4466, 0.6754], ["Hf", 0.825, 0.1422, 0.9005], ["Si", 0.856, 0.3551, 0.8147], ["N", 0.1213, 0.1017, 0.4807], ["O", 0.1365, 0.6246, 0.9857], ["Hf", 0.7006, 0.0921, 0.791], ["O", 0.3327, 0.6456, 0.7512], ["O", 0.9204, 0.4039, 0.6125], ["O", 0.8489, 0.7859, 0.6007], ["O", 0.0424, 0.2684, 0.6686], ["Hf", 0.0215, 0.4605, 0.6665], ["O", 0.7072, 0.2897, 0.9102], ["N", 0.611, 0.617, 0.4916], ["Hf", 0.0865, 0.2475, 0.8873], ["O", 0.7481, 0.5936, 0.6271], ["Si", 0.1993, 0.7209, 0.5574]]}, "definitions": "The barrier for holes is the channel's valence edge less the insulator's, and that for electrons is the insulator's conduction edge less the channel's. By our own rule, the glass's valence edge passes over one filled level for every 20 anions, which in oxides usually puts it 0.2 to 0.7 eV under the highest, and with nitrogen can put it further. Its conduction edge passes over up to as many empty levels that are spread over fewer than ten atoms.", "run_times": ["r²SCAN and HSE06 on the channel's crystal in our DFT code (8 atoms): 40 s on 16 vCPUs (AMD EPYC).", "melt, quench and vibrations of the glass with PET-MAD, 6 runs (107 atoms): 871 to 2,624 s each on 4 vCPUs (AMD EPYC, Intel Xeon).", "r²SCAN relaxation of the glass in our DFT code, 6 runs (107 atoms): 244 to 1,054 s each on 16 vCPUs (AMD EPYC, Intel Xeon).", "levels of the glass in our DFT code, once with HSE06 and twice with dielectric-dependent PBE0, 6 runs (107 atoms): 476 to 722 s each on 16 vCPUs (AMD EPYC, Intel Xeon).", "melt and quench of the insulator on the channel with PET-MAD, 10 runs (221 atoms): 523 to 1,622 s each on 16 vCPUs (AMD EPYC, Intel Xeon).", "r²SCAN relaxation of the stack in our DFT code, 10 runs (221 atoms): 189 to 489 s each on 16 vCPUs (AMD EPYC)."]}